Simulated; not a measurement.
{"formula": "Ba2Mg12Sn7", "space_group": "P-3", "property": "surface energy and band edges", "of": {"face": "(1 1 -2 0)", "terminations": ["Mg, with Sn at 0.57 Å beneath it as cut", "Sn, with Mg at 0.88 Å beneath it as cut"]}, "method": {"name": "r²SCAN on a slab, with HSE06 for the band edges that are marked so", "program": "dft", "known_error": "In our tests on ten faces, ionisation energies were on average 0.4 eV off in HSE06 and 0.8 in r²SCAN, and up to 1.1 and 1.7 too low (MgO), and seven faces' affinities 0.3 and 0.4 eV off on average, and up to 0.9 and 1.2; the surface energy is untested."}, "notes": ["The band edges given are the crystal's own.", "The surface stress is rough: in our test on one face of a metal, it went from 0.8 to 1.9 N/m with the mesh and the thickness.", "The slab's two sides differ, so its energy and stress are their means, and any pair of numbers is in the order of the terminations.", "The slab is bare and stoichiometric. A learned potential (PET-OMat) chose its cut and starting positions, from which r²SCAN relaxed it, with its middle held. A reconstruction may have been missed.", "The remaining notes are on the crystal's structure and ground state.", "With spin–orbit coupling a gap in r²SCAN is usually too narrow, so it needn't be nearer the real one than the gap without."], "caution": "Some of these results are doubtful; see the notes after them.", "values": {"mean_surface_energy_J_per_m2": 0.76, "ionisation_energy_eV": [3.55, 2.94], "electron_affinity_eV": [3.44, 2.83], "ionisation_energy_hse06_eV": [3.6, 2.99], "electron_affinity_hse06_eV": [3.47, 2.86], "work_function_eV": [3.54, 2.93], "mean_tensile_surface_stress_averaged_over_directions_N_per_m": 0.7, "outer_atoms_move_out_from_slab_middle_A": [{"Mg": -0.13}, {"Sn": -0.06}]}, "structure": {"cell": {"a": 11.712, "c": 4.684}, "sites": [["Ba", "2d", "1/3", "2/3", 0.2422], ["Mg", "6g", 0.0508, 0.4279, 0.7499], ["Mg", "6g", 0.1137, 0.2581, 0.2409], ["Sn", "1a", 0, 0, 0], ["Sn", "6g", 0.1157, 0.7039, 0.7438]], "relaxed_in": "r²SCAN", "starting_structure": "a calculated one from the Alexandria database", "slab": {"atoms": 63, "thickness_A": 17.6, "surface_cell": {"a": 4.68, "b": 20.29, "gamma": 90.0}}}, "ground_state": {"method": "r²SCAN", "program": "dft", "energy_above_hull_meV_per_atom": 0, "magnetic_order": "none"}, "notes_on_the_results": {"notes": ["Relaxing forms new Mg–Sn bonds of 2.97 Å in place of severed ones.", "It moves Sn atoms by up to 1.2 Å, so the values are of a face that has rearranged, and may no longer end as it was cut.", "The slab has no gap, because its faces have states of their own or charge passes between them. Moments or a larger reconstruction could open a gap and lower the energy.", "HSE06 was run on a mesh that is coarse for a slab with no gap, so its band edges are less sure.", "The cut breaks 10.5 Mg–Sn (2.86 to 2.97 Å) and 4.2 Ba–Sn (3.64 to 3.65 Å) bonds per nm², besides 11.6 Ba–Mg (3.85 to 4.15 Å) and 9.5 Mg–Mg (3.22 to 3.57 Å) contacts, for the two new faces together.", "The values leave out spin–orbit coupling, which takes the crystal's gap from 0.11 to 0.00 eV, and can move both band edges. If it inverts the bands, the real face may have states that cross the gap.", "Another cut of this face gives 0.74 J/m².", "The remaining notes are on the crystal's structure and ground state.", "In r²SCAN, a gap as narrow as this crystal's is often half the real one, or less.", "Spin–orbit coupling takes the ground state's density of states at the Fermi level from 0.00 to 0.03 per eV per atom."]}, "run_times": {"this_property": ["The learned potential PET-OMat, first guess at the structure, which DFT may not use (21 atoms): 7 s on 4 vCPUs (AMD EPYC).", "The learned potential PET-OMat, screening and relaxations of candidate slabs, 4 runs: from 1.8 min (at most 128 atoms, 1 face) to 12 min (at most 128 atoms, 14 faces) on 16 vCPUs (AMD EPYC), summing to 20 min.", "r²SCAN single point, 27 runs: from 15 s (21 atoms, 72 k-points) to 9.8 min (210 atoms, 6 k-points, cell with vacuum) on 16 vCPUs, summing to 76 min.", "r²SCAN relaxation in a fixed cell, 16 runs (cell with vacuum): from 49 s (42 atoms, 10 k-points, 5 steps) to 20 min (210 atoms, 4 k-points, 13 steps) on 16 vCPUs, summing to 67 min.", "HSE06 single point with band energies, 2 runs (21 atoms, 36 k-points): 43 s (bands at 3 k-points) and 61 s (bands at 7 k-points) on 32 vCPUs (AMD EPYC).", "r²SCAN single point with band energies, 2 runs (21 atoms, bands at 1 k-point): 16 s (36 k-points) and 18 s (45 k-points) on 4 vCPUs (Intel Xeon).", "r²SCAN single point with band energies, 2 runs (cell with vacuum): 4.0 min (105 atoms, 9 k-points, bands at 6 k-points) and 22 min (210 atoms, 6 k-points, bands at 10 k-points) on 16 vCPUs (Intel Xeon).", "HSE06 single point, 4 runs (cell with vacuum): from 3.6 min (63 atoms, 4 k-points) to 8.2 min (84 atoms, 3 k-points) on 16 vCPUs (Intel Xeon), summing to 23 min.", "Together these used 58 vCPU-hours.", "These runs were for 6 cuts of its faces together."]}}